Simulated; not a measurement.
{"formula": "SrCa2I6", "space_group": "C2/m", "property": "electric field gradients and quadrupole couplings", "method": {"name": "r²SCAN+rVV10", "program": "dft", "known_error": "In our tests on 74 crystals, 83 quadrupole couplings of various elements lay typically 10% from the measured ones, and within 25% four times in five, though small ones can be far off."}, "notes": ["The gradients are for atoms at rest. Vzz is the tensor's principal value of largest size. A coupling is the size of eQVzz/h, for the isotope's tabulated quadrupole moment Q (Stone, IAEA, INDC(NDS)-0833, 2021). A site's number counts its element's sites in the structure's order.", "Spin–orbit coupling is left out, which can move the gradients at and beside I. In our tests it moved some heavy elements' by next to nothing, and Bi's in Bi₂Se₃ by over half.", "The remaining notes are on the crystal's structure and ground state.", "The gap of a halide in r²SCAN+rVV10 is typically 25 to 35% too narrow, by our tests.", "With spin–orbit coupling a gap in r²SCAN+rVV10 is usually too narrow, so it needn't be nearer the real one than the gap without."], "caution": "Some of these results are doubtful; see the notes after them.", "structure": {"cell": {"a": 19.175, "b": 4.558, "c": 8.805, "beta": 99.66}, "sites": [["Sr", "2a", 0, 0, 0], ["Ca", "4i", 0.3318, 0, 0.662], ["I", "4i", 0.1726, 0, 0.0934], ["I", "4i", 0.1664, 0, 0.5838], ["I", "4i", 0.4976, 0, 0.7355]], "relaxed_in": "r²SCAN+rVV10", "starting_structure": "a calculated one from the Alexandria database"}, "values": {"sites": {"Sr": {"Vzz_1e21_V_per_m2": 1.23, "asymmetry": 0.93, "isotope": "87Sr", "quadrupole_coupling_size_MHz": 9.04, "highest_NQR_line_MHz": 1.4}, "Ca": {"Vzz_1e21_V_per_m2": 0.32, "asymmetry": 0.02, "isotope": "43Ca", "quadrupole_coupling_size_MHz": 0.312, "highest_NQR_line_MHz": 0.067}, "I1": {"Vzz_1e21_V_per_m2": -3.71, "asymmetry": 0.89, "Vzz_axis": "at 69° to its shortest bond (to Ca)", "isotope": "127I", "quadrupole_coupling_size_MHz": 61.7, "highest_NQR_line_MHz": 16.6}, "I2": {"Vzz_1e21_V_per_m2": -2.43, "asymmetry": 0.69, "Vzz_axis": "at 63° to its shortest bond (to Ca)", "isotope": "127I", "quadrupole_coupling_size_MHz": 40.5, "highest_NQR_line_MHz": 11.3}, "I3": {"Vzz_1e21_V_per_m2": 3.51, "asymmetry": 0.38, "Vzz_axis": "at 23° to its shortest bond (to Ca)", "isotope": "127I", "quadrupole_coupling_size_MHz": 58.5, "highest_NQR_line_MHz": 17.1}}}, "ground_state": {"method": "r²SCAN+rVV10", "program": "dft", "energy_above_hull_meV_per_atom": 9, "magnetic_order": "none"}, "notes_on_the_results": {"notes": ["By Löwdin's projections, I1's p orbital along the axis of Vzz holds 1.82 electrons, and the two across it 1.80 each on average; I2's p orbital along the axis of Vzz holds 1.82 electrons, and the two across it 1.80 each on average; I3's p orbital along the axis of Vzz holds 1.78 electrons, and the two across it 1.80 each on average. These counts move charge from anions to cations, so they compare only between sites with like neighbours, and to about 0.03 electron. In our tests an imbalance of under 0.2 electron followed the gradient poorly.", "Where the asymmetry is near 1, Vzz's sign and axis say little.", "The remaining notes are on the crystal's structure and ground state.", "Only estimates put some other structures of this formula higher, so one may still be lower. They rest partly on a stored DFT result in the DFT code's r²SCAN+rVV10, and partly on structures that a learned potential relaxed, and DFT didn't."]}, "run_times": {"this_property": ["r²SCAN+rVV10 single point with electric field gradients (9 atoms, 120 k-points): 12 s on 16 vCPUs (Intel Xeon).", "r²SCAN+rVV10 single point (9 atoms, 120 k-points): 10 s on 16 vCPUs (AMD EPYC).", "Together these used 5.9 vCPU-minutes."]}}